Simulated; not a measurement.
{"formula": "CaYRh4", "space_group": "F-43m", "property": "orbital make-up of the electronic states", "method": {"name": "r²SCAN, with Löwdin's projections of the states", "program": "our DFT code", "known_error": "In our tests on 61 crystals, our DFT code and VASP agreed within 0.05 eV on a centre and 1 point on a share nine times in ten, but another choice of orbitals often changes a share by 10 to 60% of itself, and typically moves a centre by 0.1 eV, or by 0.3 for an early metal's d and 0.7 for a metal's p."}, "notes": ["Our DFT code projects the states on free atoms' orbitals, made orthogonal by Löwdin's method, and our own script averages over energy, so counts and shares are approximate.", "A shell's centre is the mean energy of the middle 80% of its filled states, over all its element's atoms, and its marks are the means around their 10% and 90% points. Its count includes its share of the bonds, so a formally empty shell has one too.", "Energies are from the Fermi level, and states are counted down to −12 eV, or −17 for Y 4d. A shell may have gaps between its marks, so its centre is a mean and needn't be a level. Weight in a distant band can pull a mark far out, and the centre too.", "Densities of states are of both spins, and are converged to about 5%, except beside narrow peaks and in dips. Those at the Fermi level are averaged over about 0.1 eV, so beside a steep edge they take in its tail.", "The rest of the states lies in shells that aren't named, such as most elements' outer s, or in no orbital, as between the atoms. Most metals' empty p shells aren't projected on, so their neighbours' counts and shares take in part of that weight.", "The empty d shell of Ca is projected on for the shares, and not for the counts.", "The d shells of Ca and Y are wide enough to take in part of the neighbours' states, so their weight in the filled states and at the Fermi level can be too high."], "values": {"filled_shells": {"Y 4d": {"electrons_per_atom": 2.0, "centre_eV": -2.33, "lower_mark_eV": -4.0, "upper_mark_eV": -0.8}, "Rh 4d": {"electrons_per_atom": 8.4, "centre_eV": -2.35, "lower_mark_eV": -4.1, "upper_mark_eV": -0.5}}, "states_at_the_fermi_level_per_eV_per_atom": 0.66, "mean_states_per_eV_per_atom_in_ranges_from_the_fermi_level": {"−1.5 to 0 eV": 1.36, "−0.3 to 0 eV": 1.14, "0 to 0.3 eV": 0.51, "0 to 1.5 eV": 0.54}, "shares_at_the_fermi_level_percent": {"Rh 4d": 84, "Y 4d": 6, "Ca 3d": 3, "the rest": 7}, "states_at_the_fermi_level_per_eV_per_atom_of_its_element": {"Ca 3d": 0.11, "Y 4d": 0.23, "Rh 4d": 0.84}}, "structure": {"cell": {"a": 7.496}, "sites": [["Ca", "4a", 0, 0, 0], ["Y", "4c", 0.25, 0.25, 0.25], ["Rh", "16e", 0.625, 0.625, 0.625]], "relaxed_in": "r²SCAN", "starting_structure": "a calculated one, made by putting other elements into a structure from the Materials Project or the Crystallography Open Database and relaxing it with the learned potential PET-OMat"}, "ground_state": {"method": "r²SCAN", "program": "our DFT code", "energy_above_hull_meV_per_atom": 0, "magnetic_order": "none"}, "notes_on_the_results": {"notes": ["Within 1.5 eV of the Fermi level the density of states, per eV and atom and averaged over about 0.1 eV, is highest (2.24) at −0.75 eV. It stays above half of that from −2.63 to −0.53 eV, which reaches beyond those 1.5 eV. Within 1.5 eV of the Fermi level it is lowest (0.29) at +1.40 eV."]}, "run_times": {"this_property": ["Our DFT code, r²SCAN single point with density of states, 2 runs (6 atoms, 8×8×8 k-mesh, 15×15×15 k-mesh for the density of states): 25 to 27 s each on 4 vCPUs (AMD EPYC).", "Of these, the runs added for the analysis of the shells (methods run: r²SCAN) used 1.8 vCPU-minutes.", "Of these, the runs added for the analysis of the Fermi level (methods run: r²SCAN) used 1.7 vCPU-minutes.", "A calculation may also rest on runs that weren't added for it."]}}